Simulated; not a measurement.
{"formula": "RbFePaO5", "space_group": "C2/c", "property": "effective masses", "method": {"name": "r²SCAN+U without spin–orbit coupling or phonons, as the bare bands' conductivity masses, averaged over each edge's carriers at 300 K", "program": "The DFT code and BoltzTraP2 26.3.1"}, "notes": ["A carrier's mass is the harmonic mean over directions.", "The distance to the next band is the least at one k-point, among the states within 0.1 eV of the edge.", "The moments are held in their order, which a real crystal may have lost at 300 K. Another order, even of nearly the same energy, can halve or double a heavy mass.", "These masses can depend strongly on the U, and with the same U two codes differed by a quarter in one of our tests. Real carriers in such a crystal may hop as small polarons, which are left out.", "In reality an actinide's 5f bands are much changed by spin–orbit coupling and by correlation, which are left out, so the figures for any edge that is made of them are only a rough guide.", "The remaining notes are on the crystal's structure and ground state.", "Few compounds of Pa have been made, so a missing competing phase is likelier than usual.", "The ground state's band edges weren't searched for again with spin–orbit coupling, so its gap with that may be too wide. The ground state's two gaps alone don't show whether spin–orbit coupling has inverted the bands.", "In our tests on oxides, the gap in r²SCAN with a U missed measured ones by 0.5 eV on average, and was about as often too wide as too narrow.", "With spin–orbit coupling a gap in r²SCAN+U is usually too narrow, unless the bands are inverted, so it needn't be nearer the real one than the gap without.", "r²SCAN+U can choose the wrong magnetic order, or give one to a crystal that really has none."], "caution": "Some of these results are doubtful; see the notes after them.", "values": {"electron_mass_mₑ": 1.0, "electron_masses_by_direction_mₑ": {"at 14° from a": 0.81, "along b": 0.85, "at 14° from the normal to the ab plane": 1.8}, "electron_density_of_states_mass_mₑ": 0.98, "effective_density_of_conduction_states_at_300_K_per_cm3": 2.4e+19, "distance_to_the_next_conduction_band_of_its_spin_eV": 0.43, "hole_mass_mₑ": 3.7, "hole_masses_by_direction_mₑ": {"at 12° from c": 2.4, "at 12° from the normal to the bc plane": 3.8, "along b": 6.9}, "hole_density_of_states_mass_mₑ": 3.5, "effective_density_of_valence_states_at_300_K_per_cm3": 1.7e+20, "distance_to_the_next_valence_band_of_its_spin_eV": 0.07}, "structure": {"cell": {"a": 7.957, "b": 10.155, "c": 7.962, "beta": 121.21}, "sites": [["Rb", "4e", 0, 0.3362, 0.25], ["Fe", "4e", 0, 0.6924, 0.25], ["Pa", "4a", 0, 0, 0], ["O", "4e", 0, 0.0713, 0.25], ["O", "8f", 0.0894, 0.1958, 0.6364], ["O", "8f", 0.1998, 0.4231, 0.8674]], "relaxed_in": "r²SCAN+U (U = 2.5 eV on Fe)", "starting_structure": "a calculated one from the Alexandria database"}, "ground_state": {"method": "r²SCAN+U", "program": "dft", "energy_above_hull_meV_per_atom": 162, "magnetic_order": "antiferromagnetic"}, "notes_on_the_results": {"notes": ["The gap of these bands, 0.50 eV, is well under HSE06's, 1.65, but HSE06 can overstate the gaps of such compounds, so either may be the nearer.", "The real crystal may be a metal, without these band edges.", "The magnetic cell is twice as large as the crystal's primitive cell. That folds the bands, so the next band can be the same one, brought from another wavevector."], "on_the_method": {"known_error": "We have no test on magnets or on bands as narrow as its holes', whose masses depend strongly on the functional and the U, and whose real carriers often hop as small polarons."}}, "run_times": {"this_property": ["r²SCAN+U single point with band energies, 5 runs (32 atoms, 72 k-points, spin-polarised): from 43 s (bands at 36 k-points) to 2.4 min (bands at 320 k-points) on 16 vCPUs (AMD EPYC), summing to 9.6 min.", "BoltzTraP2, band interpolation and Boltzmann transport (32 atoms, 16 bands, 488 irreducible k-points): 4 s on 4 vCPUs (AMD EPYC).", "Together these used 2.6 vCPU-hours."]}}